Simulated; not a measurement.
{"subject": "Diffusion of one Sn adatom on bare θ-TaN(0001), ending in Ta", "series": ["Adatoms on bare θ-TaN(0001), ending in Ta, in which the adatom changes", "Sn adatoms on bare faces of compounds and semiconductors, in which the substrate changes"], "substrate": "The cell has Ta₄₈N₃₆ and one adatom, in 10.15 × 10.15 Å at 120°, and is 24.1 Å high. The slab was cut from the bulk crystal, with 7 atomic layers, and Ta outermost on both sides. The lowest 3 are held at the bulk's places. Its lattice constants are r²SCAN+rVV10's. θ-TaN has the structure of WC, and isn't the usual hexagonal phase, ε. Barrier films are mostly cubic or amorphous. The clean slab was relaxed in each semilocal method, also from one random shake, which found nothing lower by over 0.02 eV.", "method": {"rev-vdW-DF2": "Plane-wave PAW in the DFT code, with a cutoff of 510 eV (the middle of a smooth one), 3 × 3 k-points centred on Γ, Gaussian smearing of 0.15 eV extrapolated to zero, and a dipole correction. Sites and saddles were run without spin, unless a test of each found a lower magnetic state. Each site and saddle is converged to 0.03 eV/Å on DFT's own forces, and each saddle's DFT curvature along its path is negative or nearly zero, unless a doubt says otherwise. Forces had an SCF tolerance of 1e-6 eV an atom, which is looser than the default. Each energy had the default, and the program's search for lower electronic states. In a magnetic slab that search keeps the order of the slab's moments.", "r²SCAN+rVV10": "Converged in the same way in the same cell, with a cutoff of 510 eV. Its points began at rev-vdW-DF2's, and it had no search of its own for other sites or paths.", "RPBE": "Converged in the same way in the same cell, with a cutoff of 510 eV. Its points began at rev-vdW-DF2's, and it had no search of its own for other sites or paths.", "search": "The learned potential PET-MAD-S v1.6.0 and then PET-OMat-S v1.0.0, corrected to this case's 17 rev-vdW-DF2 points, proposed the structures. From 6 unlike places it found 2 sites and traced 2 paths between sites. Exchange with the surface's atoms isn't covered. Every energy here is DFT's, but which sites a saddle joins, and the stability of each point in other directions, rest on that corrected potential.", "left_out": "The energies have no zero-point or thermal part, and no spin–orbit coupling. The cell is neutral, and the surface has no defects but those named."}, "known_errors": ["Against 87 measured barriers on flat faces, mostly of metals, r²SCAN+rVV10's median error is 26% (0.08 eV), more often too high than too low, which misses our mark of 20%. Between cases that share an adatom or a substrate and differ by over 0.1 eV, it has the right order in 169 of 186 pairs, with a mean error of 47% of the mean difference. The measurements have errors too, and those of different laboratories sometimes differ severalfold. Only 9 of them aren't on metals (Ge(001), Si(001), TiO2(110), graphene), and there the median error is 31% (0.09 eV), or 26% in PBEsol.", "Against 26 measured adsorption energies of metal atoms, nearly all on metals, r²SCAN+rVV10's median error is 26% (0.53 eV; always guessing the measured median gives 15%), and it binds too strongly in 21. That misses our mark of 10%.", "A harder search from other starts, begun on another potential, was made for 19 random cases of this sort (4 slower ones, on the less symmetric faces above all, had not ended, and may do worse). It changed 1 of 18 barriers by over 0.03 eV (+0.12 eV), and 3 more had a value in only one of the searches. Rearranged structures are only met by chance, and it met one over 0.1 eV below the usual search's lowest in 4 of those cases. In one its lowest site was 0.1 eV (3%) lower.", "Thicker or wider slabs of this sort weren't tried with an adatom."], "meanings": "An adsorption energy is from the clean slab and the free atom, and is negative where the atom binds. A barrier for hopping is the highest saddle on the lowest route that was found from the adatom's lowest site to a copy of it, less that site's energy. A structure counts as rearranged, and not as a site, if an atom of the slab has left its place, or if the adatom lies over 2 Å below where it would touch the slab from above (by covalent radii).", "doubts": ["Some of these results are doubtful; see the notes after them."], "energies_eV": {"barrier for hopping, in the easiest direction": {"rev-vdW-DF2": 0.18, "r²SCAN+rVV10": 0.187, "RPBE": 0.154}, "adsorption energy": {"rev-vdW-DF2": -4.514, "r²SCAN+rVV10": -4.743, "RPBE": -3.969}}, "agreement_between_methods": ["The barrier for hopping spans 0.033 eV among these 3 methods, or 19% of their mean size.", "The adsorption energy spans 0.774 eV among these 3 methods, or 18% of their mean size.", "They agree on the sign of each energy that more than one of them gives."], "rates_per_second": {"about": "At 25, 100, 250 and 400 °C, for crossing one copy of that saddle from the site that its barrier counts from, by transition-state theory with no tunnelling or recrossing. Every method takes rev-vdW-DF2's prefactors, which treat the adatom alone, on a held slab, as a quantum harmonic oscillator. The prefactors haven't been checked against measurements, and an error of 0.1 eV in a barrier changes a rate 49-fold at 25 °C and 5.6-fold at 400 °C.", "hopping, in the easiest direction": {"prefactor": "1.8e12, 1.8e12, 1.8e12, 1.8e12 (from vibrations of 1.7, 1.7 and 3.8 THz at the site, and 1.6 and 3.8 THz across the saddle)", "note": "The barrier is under 3 kT from 400 °C in RPBE. The motion is then no longer by separate hops, and the rate is only a scale.", "rev-vdW-DF2": "1.6e9, 6.7e9, 3.3e10, 8.1e10", "r²SCAN+rVV10": "1.2e9, 5.4e9, 2.8e10, 7.1e10", "RPBE": "4.5e9, 1.5e10, 5.9e10, 1.3e11", "fastest_over_slowest": "3.6, 2.8, 2.1, 1.8"}}, "routes_in_rev-vdW-DF2": {"barrier for hopping, in the easiest direction": "Routes of this height span the whole plane. On the corrected potential one of them has 2 moves, of 1.7 and 1.7 Å, and advances by (2.5, 1.5) Å."}, "sites_and_saddles_in_rev-vdW-DF2": {"lowest site": {"nearest_neighbours_A": "3 Ta at 2.92", "height_over_the_clean_slab's_outermost_atom_A": 2.36, "most_displaced_atom_of_the_slab": "Ta, by 0.03 Å", "adatom's_Bader_charge_e": -0.18, "adatom's_Hirshfeld_moment_muB": 0.0, "change_in_the_work_function_eV": -0.07, "atoms_around_the_adatom_A": "Sn 0.00 0.00 0.00; Ta -0.86 1.49 -2.36; Ta -0.86 -1.49 -2.36; Ta 1.72 0.00 -2.36; N 0.00 0.00 -3.81; Ta -3.35 0.00 -2.35; Ta 1.68 2.90 -2.35; Ta 1.68 -2.90 -2.35"}, "saddle of the hop": {"energy_over_the_lowest_site_eV": 0.18, "nearest_neighbours_A": "2 Ta at 2.88, 1 Ta at 3.30", "height_over_the_clean_slab's_outermost_atom_A": 2.42, "most_displaced_atom_of_the_slab": "Ta, by 0.04 Å", "adatom's_Bader_charge_e": -0.07, "adatom's_Hirshfeld_moment_muB": 0.0, "change_in_the_work_function_eV": -0.15, "adatom's_rough_share_of_the_motion_along_the_path": 0.97, "atoms_around_the_adatom_A": "Sn 0.00 0.00 0.00; Ta 1.17 -0.96 -2.45; Ta -1.42 0.54 -2.44; Ta 1.13 1.97 -2.40; Ta -1.39 -2.40 -2.41; N -0.55 -0.94 -3.88"}, "other site 1": {"energy_over_the_lowest_site_eV": 0.144, "nearest_neighbours_A": "3 Ta at 2.96", "height_over_the_clean_slab's_outermost_atom_A": 2.41, "most_displaced_atom_of_the_slab": "N, by 0.01 Å", "adatom's_Bader_charge_e": -0.08, "adatom's_Hirshfeld_moment_muB": 0.0, "change_in_the_work_function_eV": -0.17, "atoms_around_the_adatom_A": "Sn 0.00 0.00 0.00; Ta -1.70 0.00 -2.42; Ta 0.85 -1.47 -2.42; Ta 0.85 1.48 -2.42; Ta -1.69 -2.92 -2.42; Ta -1.69 2.93 -2.42; Ta 3.38 0.00 -2.42"}}, "clean_surface": {"work_function_eV": {"rev-vdW-DF2": 5.22, "r²SCAN+rVV10": 5.22, "RPBE": 4.92}, "top_layer's_d_band_centre_from_the_Fermi_level_eV": {"rev-vdW-DF2": {"Ta": 1.27}}, "largest_Hirshfeld_moment_of_an_atom_muB": {"rev-vdW-DF2": 0.0, "r²SCAN+rVV10": 0.32, "RPBE": 0.0}}, "free_atom": {"moment_muB": {"rev-vdW-DF2": 2.0, "r²SCAN+rVV10": 2.0, "RPBE": 2.0}, "has_fractional_occupations_in": ["rev-vdW-DF2"]}, "notes_on_the_results": {"doubts": ["For the clean slab, the program warned in r²SCAN+rVV10 that a lower magnetic order may exist.", "For the saddle of the hop and clean slab, the program warned in r²SCAN+rVV10 that it couldn't confirm the electronic state as the lowest.", "The clean slab is magnetic in r²SCAN+rVV10 (up to 0.32 μB on an atom), but not in rev-vdW-DF2 and RPBE. That magnetism may be an error of the functional, which its values then carry."]}, "run_times": ["r²SCAN+rVV10 relaxation of a clean slab (84 atoms): 3,736 s on 16 vCPUs (AMD EPYC).", "rev-vdW-DF2 relaxation of a clean slab, 2 runs (84 atoms): 76 to 416 s each on 16 vCPUs (AMD EPYC).", "search for sites and paths on the learned potential PET-MAD-S v1.6.0 (85 atoms): 106 s on 8 vCPUs (AMD EPYC).", "rev-vdW-DF2 single points that steer the search in the DFT code, 2 runs (85 atoms): 111 to 377 s each on 16 vCPUs (AMD EPYC, Intel Xeon 6975P-C).", "search for sites and paths on the learned potential PET-OMat-S v1.0.0, corrected to the DFT points so far, 3 runs (85 atoms): 130 to 476 s each on 8 vCPUs (AMD EPYC).", "rev-vdW-DF2 points that settle a minimum, and its search for lower states, in the DFT code, 2 runs (85 atoms): 508 to 2,142 s each on 16 vCPUs (AMD EPYC, Intel Xeon).", "rev-vdW-DF2 points that settle a saddle, and its search for lower states, in the DFT code (85 atoms): 941 s on 16 vCPUs (Intel Xeon 6975P-C).", "rev-vdW-DF2 single point of a clean slab, with the search for lower states, in the DFT code (84 atoms): 363 s on 16 vCPUs (AMD EPYC).", "rev-vdW-DF2 states of a free atom in the DFT code (1 atoms): 86 s on 8 vCPUs (AMD EPYC).", "rev-vdW-DF2 single points for the adatom's vibrations in the DFT code, 2 runs (85 atoms): 399 to 648 s each on 16 vCPUs (AMD EPYC 9755, Intel Xeon 6975P-C).", "r²SCAN+rVV10 single point of a clean slab, with the search for lower states, in the DFT code (84 atoms): 2,567 s on 16 vCPUs (AMD EPYC).", "r²SCAN+rVV10 states of a free atom in the DFT code (1 atoms): 259 s on 8 vCPUs (AMD EPYC).", "r²SCAN+rVV10 points that settle a minimum, and its search for lower states, in the DFT code, 2 runs (85 atoms): 2,941 to 6,578 s each on 16 vCPUs (AMD EPYC, Intel Xeon 6975P-C).", "r²SCAN+rVV10 points that settle a saddle, and its search for lower states, in the DFT code (85 atoms): 11,414 s on 16 vCPUs (Intel Xeon 6975P-C).", "RPBE relaxation of a clean slab, 2 runs (84 atoms): 134 to 441 s each on 16 vCPUs (AMD EPYC).", "RPBE single point of a clean slab, with the search for lower states, in the DFT code (84 atoms): 514 s on 16 vCPUs (AMD EPYC).", "RPBE states of a free atom in the DFT code (1 atoms): 86 s on 8 vCPUs (AMD EPYC).", "RPBE points that settle a minimum, and its search for lower states, in the DFT code, 2 runs (85 atoms): 725 to 899 s each on 16 vCPUs (AMD EPYC, Intel Xeon 6975P-C).", "RPBE points that settle a saddle, and its search for lower states, in the DFT code (85 atoms): 4,091 s on 16 vCPUs (Intel Xeon)."]}